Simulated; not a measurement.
{"formula": "MnS", "space_group": "Fm-3m", "property": "the elastic constants, and the bulk, shear and Young's moduli", "method": {"name": "small strains, starting from the crystal as relaxed in r²SCAN+D3", "program": "our DFT code", "run_in": "r²SCAN+D3", "as_run": ["Our DFT code strained the relaxed crystal, in r²SCAN+D3."], "in_general": "The cell is strained slightly along each independent direction, its atoms are relaxed, and the elastic constants are read from the stresses, in the ground state's own method and magnetic order. The moduli are Hill's means for a dense polycrystal at 0 K. They say how a perfect crystal gives at first, and nothing of when it yields or breaks. Our DFT code, VASP or ABINIT gives the forces and stresses, and our own scripts fit the constants to them. Outside our DFT code they also relax the atoms, and they correct VASP's stress for its cutoff."}, "notes": ["Our DFT code strained the relaxed crystal, in r²SCAN+D3."], "caution": "Some of these results are doubtful; see the notes after them.", "values": {"bulk_modulus_in_GPa": 87, "shear_modulus_in_GPa": 50, "Young's_modulus_in_GPa": 127}, "structure": {"cell": {"a": 5.13}, "sites": [["Mn", "4a", 0, 0, 0], ["S", "4b", 0.5, 0.5, 0.5]], "relaxed_in": "r²SCAN+D3", "starting_structure": "a measured one from the Crystallography Open Database"}, "notes_on_the_results": {"notes": ["Elastic constants in GPa (atoms relaxed under strains of about 1%, averaged over magnetic domains): C₁₁ = 163, C₁₂ = 49.6, C₄₄ = 46.7.", "A polycrystal, by Hill's mean: bulk modulus 87.3 GPa, shear modulus 50.4 GPa, Young's modulus 127 GPa, Poisson's ratio 0.26."], "on_the_method": {"caveats": ["D3's coefficients change steeply with this crystal's size, which may have given it a false cell, energy, modulus or magnetic order."]}}, "run_times": {"this_calculation": ["Our DFT code, r²SCAN+D3 relaxation in a fixed cell for the elastic constants, 5 runs (4 atoms, 256 k-points, spin-polarised, 1 step): 6 to 27 s each on 4 vCPUs, summing to 64 s."]}}